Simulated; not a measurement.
{"formula": "Ba8Ag2Al", "space_group": "Cm", "property": "plasma frequency and Fermi velocity", "method": {"name": "r²SCAN", "program": "The DFT code and BoltzTraP2 26.3.1", "known_error": "In our tests on 28 metals, its plasma frequencies missed the measured ones by 13% in the median and were mostly too high, most of all in the magnets Fe and FeSn, at 1.7 and 2.6 times the measured."}, "notes": ["BoltzTraP2 interpolated the bands from 831 irreducible k-points. The sums over the Fermi surface are at 300 K, without spin–orbit coupling. The plasma frequency is Drude's, unscreened. All electrons are taken to have one mean free path λ, which isn't calculated. Correlations that make electrons heavier are left out.", "These are the figures of the magnetic order that is given, and can change much with that order.", "The remaining notes are on the crystal's structure and ground state.", "r²SCAN can give a metal moments that are too large, or that the real one lacks, and can choose the wrong order."], "caution": "The crystal's structure or ground state is in some doubt; see the notes after the results.", "values": {"plasma_frequency_eV": 1.05, "rms_fermi_velocity_1e5_m_per_s": 1.52, "resistivity_times_mean_free_path_1e-16_ohm_m2": 73.8, "lowest_plasma_frequency_eV": 0.96, "highest_plasma_frequency_eV": 1.1, "resistivity_times_mean_free_path_along_best_axis_1e-16_ohm_m2": 67.6, "resistivity_times_mean_free_path_along_worst_axis_1e-16_ohm_m2": 90.4, "spin_polarisation_of_current_percent": 18}, "structure": {"cell": {"a": 10.134, "b": 14.842, "c": 7.73, "beta": 107.57}, "sites": [["Ba", "2a", 0, 0, 0], ["Ba", "2a", 0.2978, 0, 0.6074], ["Ba", "4b", 0.1339, 0.2947, 0.7797], ["Ba", "4b", 0.35, 0.3684, 0.3948], ["Ba", "4b", 0.4318, 0.1403, 0.1618], ["Ag", "4b", 0.1523, 0.1819, 0.3166], ["Al", "2a", 0.6503, 0, 0.0201]], "relaxed_in": "r²SCAN", "starting_structure": "a calculated one from the Alexandria database"}, "ground_state": {"method": "r²SCAN", "program": "dft", "energy_above_hull_meV_per_atom": 84, "magnetic_order": "ferromagnetic", "kind_of_order_is_decided_in_this_method": false}, "notes_on_the_results": {"notes": ["The plasma frequency is 1.10 eV along b, 1.09 at 7° from the normal to the ab plane and 0.96 at 7° from a, with a root mean square of 1.05.", "The resistivity times λ is 67.6 × 10⁻¹⁶ Ω m² at 16° from the normal to the ab plane, 67.7 along b and 90.4 at 16° from a, with a harmonic mean of 73.8.", "The mean plasma frequency is 0.81 eV for the majority spin and 0.67 eV for the minority spin, which add in squares. In these sums the two spins have 0.56 and 0.35 states per eV and atom, with root-mean-square velocities of 1.49 and 1.58 × 10⁵ m/s. With one relaxation time, the current's spin polarisation is 18%, in favour of the majority spin.", "The remaining notes are on the crystal's structure and ground state.", "The magnetic order is undecided, since no order with opposed spins was tried."]}, "run_times": {"this_property": ["r²SCAN single point with band energies, 8 runs (11 atoms, 160 k-points, spin-polarised): from 70 s (bands at 48 k-points) to 4.9 min (bands at 320 k-points) on 16 vCPUs, summing to 21 min.", "BoltzTraP2, band interpolation and Boltzmann transport, 4 runs (11 atoms, 17 bands): from 3 s (48 irreducible k-points) to 6 s (831 irreducible k-points) on 4 vCPUs (AMD EPYC), summing to 17 s.", "Together these used 5.6 vCPU-hours."]}}